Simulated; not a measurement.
{"formula": "Fr4CuSi2O7", "space_group": "P-1", "property": "relaxed structure and formation energy", "method": {"name": "r²SCAN", "program": "dft", "known_error": "On oxides and halides in our tests, it missed measured formation enthalpies by 0.07 eV per atom and volumes by 1% on average."}, "notes": ["The values with spin–orbit coupling rest on a further run, with no atom moved and the spins started along c. All the others leave it out.", "The hull is built from a list of measured and predicted phases of these elements, in the same method. Most of those were relaxed by a learned potential and then loosely by DFT, which in a few left the potential's cell as it was.", "A label such as Fr1 counts that element's sites, in the structure's order.", "Our list of phases has no other structure of this formula, so none was compared.", "Nearly all the compounds of Fr from which the hull is built are copies of like elements' compounds, so a missing competing phase is likelier than usual.", "r²SCAN binds monovalent Cu in oxides too weakly against divalent Cu and the metal, by about 0.1 eV for each Cu atom in our test against measurement. So it makes Cu₂O unstable against CuO and Cu, though the real one is stable.", "Francium has no stable isotope, so this crystal is radioactive.", "Its gap is called direct or indirect in the zone of the magnetic cell, which is twice as large as the crystal's primitive cell and folds its bands.", "r²SCAN can choose the wrong magnetic order, or give one to a crystal that really has none."], "caution": "Some of these results are doubtful; see the notes after them.", "structure": {"cell": {"a": 6.621, "b": 7.708, "c": 7.524, "alpha": 105.98, "beta": 109.27, "gamma": 110.32}, "sites": [["Fr", "2i", 0.2818, 0.7659, 0.7289], ["Fr", "2i", 0.3927, 0.6209, 0.226], ["Cu", "1a", 0, 0, 0], ["Si", "2i", 0.0094, 0.1323, 0.7213], ["O", "1b", 0, 0, 0.5], ["O", "2i", 0.0395, 0.3506, 0.7326], ["O", "2i", 0.2247, 0.0075, 0.2558], ["O", "2i", 0.2336, 0.1508, 0.9205]], "relaxed_in": "r²SCAN", "before_relaxation": {"source": "a guess, made by putting other elements into another crystal's structure, with its cell estimated from like compounds, by learned potentials and a fit to DFT's volumes", "space_group": "P-1", "cell": {"a": 6.723, "b": 7.686, "c": 7.697, "alpha": 106.23, "beta": 110.46, "gamma": 109.44}, "sites": [["Fr", "2i", 0.2908, 0.7666, 0.7251], ["Fr", "2i", 0.3935, 0.6298, 0.2238], ["Cu", "1a", 0, 0, 0], ["Si", "2i", 0.0128, 0.1374, 0.7233], ["O", "1b", 0, 0, 0.5], ["O", "2i", 0.0471, 0.3627, 0.7376], ["O", "2i", 0.2269, 0.0027, 0.2603], ["O", "2i", 0.2383, 0.1519, 0.9246]]}}, "values": {"formation_energy_eV_per_atom": -2.191, "energy_above_hull_meV_per_atom": 0, "band_gap_eV": 1.64, "gap_is_direct": false, "least_direct_gap_eV": 1.69, "density_g_per_cm3": 6.11, "volume_Å3_per_atom": 21.8, "magnetic_order": "antiferromagnetic", "kind_of_order_is_decided_in_this_method": true, "net_moment_μB_per_formula_unit": 0.0, "formation_energy_with_spin_orbit_eV_per_atom": -2.194, "band_gap_with_spin_orbit_eV": 1.64, "dimensions_of_bonding": 3, "is_polar": false, "nearest_neighbours_Å": {"Si–O": 1.6, "Cu–O": 1.96, "Fr–O": 3.05}, "neighbours": {"Fr1": "6 O at 3.05 to 3.41 Å [1 more O at 4.09 Å]", "Fr2": "8 O at 3.05 to 3.59 Å and 1 Si at 3.57 Å", "Cu": "4 O (2 at 1.96 and 2 at 1.98 Å) [CuO₄ square, angles 79 to 101°]", "Si": "4 O (1 at 1.60, 2 at 1.65 and 1 at 1.66 Å) [SiO₄ tetrahedron, angles 99 to 116°]", "O1": "2 Si at 1.66 Å (180° apart) and 4 Fr (2 at 3.41 and 2 at 3.47 Å)", "O2": "1 Si at 1.60 Å and 5 Fr (4 at 3.05 to 3.20 and 1 at 3.59 Å)", "O3": "1 Si at 1.65 Å, 1 Cu at 1.98 Å (Si–O–Cu 90°) and 3 Fr (1 at 3.07, 1 at 3.48 and 1 at 3.50 Å)", "O4": "1 Si at 1.65 Å, 1 Cu at 1.96 Å (Si–O–Cu 91°) and 4 Fr at 3.10 to 3.27 Å"}, "shortest_distances_of_other_pairs_Å": {"Cu–Si": 2.58, "Si–Si": 3.33, "Fr–Cu": 3.7, "Fr–Fr": 3.86}, "lowest_mixture_of_other_formulas": [{"formula": "Fr2SiO3", "space_group": "P2_1/c", "share_of_atoms": 0.857, "formation_energy_eV_per_atom": -2.421, "structure_is_by_analogy": true}, {"formula": "CuO", "space_group": "C2/c", "share_of_atoms": 0.143, "formation_energy_eV_per_atom": -0.771, "structure_is_from": "the Materials Project"}], "energy_above_that_mixture_meV_per_atom": -6}, "notes_on_the_results": {"notes": ["DFT reaches this structure both by itself and after a learned potential has taken the relaxation's first steps. No distortion of lower symmetry was looked for, except any that an order of spins or orbitals brings, so the crystal may be unstable against one.", "The lowest orders that were compared lie within 1 meV per magnetic atom of each other, so in this method the crystal would order only below about 10 K, if at all, unless other pairs of spins couple more strongly.", "Through its 4 O, Cu shares edges with 2 Si. Through its 4 O, Si shares an edge with 1 Cu, and a corner with 1 Si (Si–O–Si 180°). That count leaves out Fr.", "The formation energy is relative to bcc Fr (a calculated form, as the solid has never been made), fcc Cu, diamond Si and O₂ molecules.", "The relaxed crystal is itself among the listed phases, one built by analogy with a form of Cs₄CuSi₂O₇.", "Without a U, the gap in r²SCAN of a compound with moments on an open d shell can be several times too narrow."]}, "run_times": {"relaxation_and_ground_state": ["The learned potential PET-MAD, first guess at the structure, which DFT may not use (14 atoms): 12 s on 4 vCPUs (AMD EPYC).", "r²SCAN single point, 19 runs (spin-polarised): from 12 s (14 atoms, 36 k-points, light settings) to 2.0 min (28 atoms, 80 k-points) on 16 vCPUs, summing to 12 min.", "r²SCAN single point (14 atoms, 36 k-points, light settings): 22 s on 4 vCPUs (Intel Xeon).", "r²SCAN relaxation, 2 runs (14 atoms, spin-polarised): 1.7 min (3×3×3 k-mesh, 7 steps) and 9.3 min (80 k-points, 11 steps) on 16 vCPUs (Intel Xeon).", "r²SCAN single point with band energies, 3 runs (28 atoms, spin-polarised): from 20 s (12 k-points, bands at 11 k-points) to 4.8 min (80 k-points, bands at 88 k-points) on 16 vCPUs, summing to 9.3 min.", "r²SCAN+SOC single point with band energies (28 atoms, 12 k-points, bands at 11 k-points): 8.4 min on 16 vCPUs (Intel Xeon).", "Together these used 11 vCPU-hours."]}}